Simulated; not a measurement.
{"formula": "Sr2Au4Zn3Si", "space_group": "P-4m2", "property": "relaxed structure and formation energy", "method": {"name": "r²SCAN", "program": "our DFT code", "known_error": "On alloys and other crystals with few anions or none in our tests, it missed measured formation enthalpies by 0.05 eV per atom and volumes by 1.5% on average. Its competing phases and elements may have used any of our builds. Put on one zero, their energies agreed within 0.13 meV per atom in nine of ten, but about one magnetic run in fifty ended in another state."}, "notes": ["A learned potential took the relaxation's first steps, and DFT finished it. No distortion of lower symmetry was looked for, except any that an order of spins or orbitals brings, so the crystal may be unstable against one.", "The values with spin–orbit coupling rest on a further run, with no atom moved. All the others leave it out. In our tests on six compounds, our DFT code and VASP differed by 0.01 eV per atom on average in the coupling's effect on the formation energy.", "The hull is built from a list of measured and predicted phases of these elements, in the same method. Most of those were relaxed by a learned potential and then loosely by DFT, which in a few left the potential's cell as it was.", "In our tests the cohesive energies of 22 transition metals missed by 0.4 eV per atom on average, and a compound carries its elements' errors in proportion.", "The states at the Fermi level are averaged over about 0.1 eV.", "A label such as Au1 counts that element's sites, in the structure's order.", "The formation energy is relative to fcc Sr (ferromagnetic in r²SCAN, unlike the real metal; the moments lower that metal by about 8 meV per Sr atom), fcc Au, hcp Zn and diamond Si.", "Our list of phases has no other structure of this formula, so none was compared."], "values": {"formation_energy_eV_per_atom": -0.542, "energy_above_hull_meV_per_atom": 27, "cohesive_energy_eV_per_atom": 3.18, "band_gap_eV": 0.0, "states_at_fermi_level_per_eV_per_atom": 0.31, "unenhanced_sommerfeld_coefficient_mJ_per_K2_per_mol_of_atoms": 0.73, "density_g_per_cm3": 9.44, "volume_Å3_per_atom": 20.88, "magnetic_order": "none", "formation_energy_with_spin_orbit_eV_per_atom": -0.557, "band_gap_with_spin_orbit_eV": 0.0, "states_at_fermi_level_with_spin_orbit_per_eV_per_atom": 0.31, "dimensions_of_bonding": 3, "is_polar": false, "nearest_neighbours_Å": {"Au–Si": 2.57, "Au–Zn": 2.57, "Sr–Zn": 3.39}, "neighbours": {"Sr": "6 Zn (2 at 3.39 and 4 at 3.44 Å), 2 Si at 3.39 Å and 8 Au (4 at 3.41 and 4 at 3.47 Å)", "Au1 and Au2": "4 Zn at 2.61 Å, 4 Au at 3.21 Å and 4 Sr at 3.41 Å [distorted cuboctahedron]", "Au3": "3 Zn at 2.57 Å, 2 Si at 2.57 Å and 4 Sr at 3.47 Å", "Zn1": "4 Au at 2.57 Å, 4 Si at 3.21 Å and 4 Sr at 3.39 Å", "Zn2": "5 Au (1 at 2.57 and 4 at 2.61 Å) and 4 Sr at 3.44 Å", "Si": "4 Au at 2.57 Å, 4 Zn at 3.21 Å and 4 Sr at 3.39 Å"}, "lowest_mixture_of_other_formulas": [{"formula": "Sr2Au6Zn3", "space_group": "R-3c", "share_of_atoms": 0.435, "formation_energy_eV_per_atom": -0.593, "structure_is_from": "the Materials Project"}, {"formula": "SrAu2Zn2", "space_group": "I4/mmm", "share_of_atoms": 0.219, "formation_energy_eV_per_atom": -0.558, "structure_is_from": "OQMD"}, {"formula": "Sr2AuSi3", "space_group": "Fmmm", "share_of_atoms": 0.2, "formation_energy_eV_per_atom": -0.692, "structure_is_from": "OQMD"}, {"formula": "SrAu4Zn9", "space_group": "I4/mcm", "share_of_atoms": 0.146, "formation_energy_eV_per_atom": -0.346, "structure_is_by_analogy": true}], "energy_above_that_mixture_meV_per_atom": 27}, "structure": {"cell": {"a": 4.536, "c": 10.147}, "sites": [["Sr", "2g", 0, 0.5, 0.251], ["Au", "1a", 0, 0, 0], ["Au", "1b", 0.5, 0.5, 0], ["Au", "2g", 0, 0.5, 0.6189], ["Zn", "1c", 0.5, 0.5, 0.5], ["Zn", "2g", 0, 0.5, 0.8725], ["Si", "1d", 0, 0, 0.5]], "relaxed_in": "r²SCAN", "before_relaxation": {"source": "a calculated one from the Alexandria database", "space_group": "P-4m2", "cell": {"a": 4.612, "c": 10.151}, "sites": [["Sr", "2g", 0, 0.5, 0.2511], ["Au", "1a", 0, 0, 0], ["Au", "1b", 0.5, 0.5, 0], ["Au", "2g", 0, 0.5, 0.6181], ["Zn", "1c", 0.5, 0.5, 0.5], ["Zn", "2g", 0, 0.5, 0.8735], ["Si", "1d", 0, 0, 0.5]]}}, "notes_on_the_results": {"notes": ["No lower state came from starting with parallel spins."]}, "run_times": {"relaxation_and_ground_state": ["The learned potential PET-MAD, first guess at the structure, which DFT may not use (10 atoms): 10 s on 4 vCPUs (Intel Xeon).", "Our DFT code, r²SCAN single point, 5 runs (10 atoms): from 14 s (192 k-points, light settings) to 29 s (432 k-points) on 4 vCPUs (AMD EPYC), summing to 1.8 min.", "Our DFT code, r²SCAN relaxation (10 atoms, 192 k-points, 5 steps): 16 s on 16 vCPUs (AMD EPYC).", "Our DFT code, r²SCAN single point with band energies (10 atoms, 216 k-points, bands at 121 k-points): 19 s on 16 vCPUs (AMD EPYC).", "Our DFT code, r²SCAN single point with density of states (10 atoms, 147 k-points, 1,176-point k-mesh for the density of states): 13 s on 16 vCPUs (AMD EPYC).", "Our DFT code, r²SCAN+SOC single point with density of states (10 atoms, 147 k-points, 1,176-point k-mesh for the density of states): 49 s on 16 vCPUs (AMD EPYC).", "Together these used 34 vCPU-minutes."]}}